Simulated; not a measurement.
{"formula": "HfNiPd", "space_group": "I4mm", "property": "relaxed structure and formation energy", "method": {"name": "r²SCAN", "program": "dft", "known_error": "On alloys and other crystals with few anions or none in our tests, it missed measured formation enthalpies by 0.05 eV per atom and volumes by 1.5% on average. Its competing phases and elements may have used any of our builds. Put on one zero, their energies agreed within 0.13 meV per atom in nine of ten, but about one magnetic run in fifty ended in another state."}, "notes": ["A learned potential took the relaxation's first steps, and DFT finished it. No distortion of lower symmetry was looked for, except any that an order of spins or orbitals brings, so the crystal may be unstable against one.", "The values with spin–orbit coupling rest on a further run, with no atom moved. All the others leave it out.", "The hull is built from a list of measured and predicted phases of these elements, in the same method. Most of those were relaxed by a learned potential and then loosely by DFT, which in a few left the potential's cell as it was.", "In our tests the cohesive energies of 22 transition metals missed by 0.4 eV per atom on average, and a compound carries its elements' errors in proportion.", "The states at the Fermi level are averaged over about 0.1 eV.", "The formation energy is relative to hcp Hf, ferromagnetic fcc Ni and fcc Pd (ferromagnetic in r²SCAN, unlike the real metal; the moments lower that metal by about 10 meV per Pd atom).", "Our list of phases has no other structure of this formula, so none was compared."], "structure": {"cell": {"a": 3.292, "c": 8.521}, "sites": [["Hf", "2a", 0, 0, 0], ["Ni", "2a", 0, 0, 0.3484], ["Pd", "2a", 0, 0, 0.6751]], "relaxed_in": "r²SCAN", "before_relaxation": {"source": "a calculated one from the Alexandria database", "space_group": "I4mm", "cell": {"a": 3.331, "c": 8.538}, "sites": [["Hf", "2a", 0, 0, 0], ["Ni", "2a", 0, 0, 0.348], ["Pd", "2a", 0, 0, 0.6737]]}}, "values": {"formation_energy_eV_per_atom": -0.569, "energy_above_hull_meV_per_atom": 100, "cohesive_energy_eV_per_atom": 5.61, "band_gap_eV": 0.0, "states_at_fermi_level_per_eV_per_atom": 0.68, "unenhanced_sommerfeld_coefficient_mJ_per_K2_per_mol_of_atoms": 1.6, "density_g_per_cm3": 12.36, "volume_Å3_per_atom": 15.39, "magnetic_order": "none", "formation_energy_with_spin_orbit_eV_per_atom": -0.575, "band_gap_with_spin_orbit_eV": 0.0, "states_at_fermi_level_with_spin_orbit_per_eV_per_atom": 0.68, "dimensions_of_bonding": 3, "is_polar": true, "nearest_neighbours_Å": {"Hf–Ni": 2.66, "Ni–Pd": 2.76}, "neighbours": {"Hf": "5 Ni (4 at 2.66 and 1 at 2.97 Å), 5 Pd at 2.77 Å and 4 Hf at 3.29 Å", "Ni": "5 Hf (4 at 2.66 and 1 at 2.97 Å) and 5 Pd (4 at 2.76 and 1 at 2.78 Å)", "Pd": "5 Ni (4 at 2.76 and 1 at 2.78 Å) and 5 Hf at 2.77 Å"}, "shortest_distances_of_other_pairs_Å": {"Ni–Ni": 3.29, "Pd–Pd": 3.29}, "lowest_mixture_of_other_formulas": [{"formula": "HfPd3", "space_group": "P6_3/mmc", "share_of_atoms": 0.444, "formation_energy_eV_per_atom": -0.881, "structure_is_from": "the Materials Project"}, {"formula": "HfNi", "space_group": "Cmcm", "share_of_atoms": 0.333, "formation_energy_eV_per_atom": -0.5, "structure_is_from": "the Materials Project"}, {"formula": "HfNi3", "space_group": "R-3m", "share_of_atoms": 0.222, "formation_energy_eV_per_atom": -0.498, "structure_is_from": "the Materials Project"}], "energy_above_that_mixture_meV_per_atom": 100}, "notes_on_the_results": {"notes": ["No lower state came from starting with parallel or opposed spins."]}, "run_times": {"relaxation_and_ground_state": ["The learned potential PET-OMat, first guess at the structure, which DFT may not use (3 atoms): 8 s on 4 vCPUs (AMD EPYC).", "r²SCAN single point, 9 runs: from 5 s (3 atoms, 800 k-points, light settings) to 35 s (6 atoms, 400 k-points, spin-polarised, light settings) on 4 vCPUs, summing to 2.0 min.", "r²SCAN relaxation (3 atoms, 864 k-points, 5 steps): 10 s on 4 vCPUs (AMD EPYC).", "r²SCAN relaxation (3 atoms, 4,608 k-points, 4 steps): 12 s on 16 vCPUs (AMD EPYC).", "r²SCAN single point with band energies (3 atoms, 972 k-points, bands at 387 k-points): 20 s on 4 vCPUs (Intel Xeon).", "r²SCAN single point with density of states (3 atoms, 3,087 k-points): 21 s on 4 vCPUs (Intel Xeon).", "r²SCAN+SOC single point with density of states (3 atoms, 3,087 k-points): 21 s on 16 vCPUs (AMD EPYC).", "Together these used 21 vCPU-minutes."]}}